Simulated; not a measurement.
{"formula": "Ca2NiIrSb2", "space_group": "Ibam", "property": "electric field gradients and quadrupole couplings", "method": {"name": "r²SCAN", "program": "our DFT code", "known_error": "These runs use our DFT code's usual PAW data, as the ground state did."}, "notes": ["The gradients are for atoms at rest. Vzz is the tensor's principal value of largest size. A coupling is the size of eQVzz/h, for the isotope's tabulated quadrupole moment Q (Stone, IAEA, INDC(NDS)-0833, 2021).", "Spin–orbit coupling is left out, which can move the gradients at and beside Ir and Sb. In our tests it moved some heavy elements' by next to nothing, and Bi's in Bi₂Se₃ by over half.", "The gradients are those of the magnetic state, whose order, uneven filling of the orbitals or slight distortion can give a site a gradient or an asymmetry that the structure's symmetry forbids. Where it makes a site's atoms differ, the largest is given. An NQR line leaves out the hyperfine field of that order, which would split it.", "The remaining notes are on the crystal's structure and ground state.", "r²SCAN can give a metal moments that are too large, or that the real one lacks, and can choose the wrong order."], "caution": "Some of these results are doubtful; see the notes after them.", "values": {"sites": {"Ca": {"Vzz_1e21_V_per_m2": -1.39, "asymmetry": 0.36, "isotope": "43Ca", "quadrupole_coupling_size_MHz": 1.37, "highest_NQR_line_MHz": 0.29}, "Ni": {"Vzz_1e21_V_per_m2": 4.05, "asymmetry": 0.42, "isotope": "61Ni", "quadrupole_coupling_size_MHz": 15.8, "highest_NQR_line_MHz": 8.15}, "Ir": {"Vzz_1e21_V_per_m2": -9.16, "asymmetry": 0.23, "Vzz_axis": "along b", "isotope": "191Ir", "quadrupole_coupling_size_MHz": 181, "highest_NQR_line_MHz": 91.2}, "Sb": {"Vzz_1e21_V_per_m2": -7.77, "asymmetry": 0.14, "isotope": "121Sb", "quadrupole_coupling_size_MHz": 102, "highest_NQR_line_MHz": 30.5}}}, "structure": {"cell": {"a": 6.152, "b": 14.169, "c": 6.146}, "sites": [["Ca", "8j", 0.2371, 0.3448, 0], ["Ni", "4a", 0, 0, 0.25], ["Ir", "4b", 0.5, 0, 0.25], ["Sb", "8j", 0.2331, 0.1066, 0]], "relaxed_in": "r²SCAN", "starting_structure": "a calculated one from the Alexandria database"}, "ground_state": {"method": "r²SCAN", "program": "our DFT code", "energy_above_hull_meV_per_atom": 95, "magnetic_order": "antiferromagnetic", "kind_of_order_is_decided_in_this_method": false}, "notes_on_the_results": {"notes": ["By Löwdin's projections in our DFT code, Ir's d orbitals hold 8.23 electrons, and dxy + dx²−y² − (dxz + dyz)/2 − dz² is −0.12, with z along the axis of Vzz. These counts move charge from anions to cations, so they compare only between sites with like neighbours, and to about 0.03 electron. A positive imbalance makes Vzz more positive, but uneven p orbitals, which aren't counted, often outweigh it.", "The gradient at Ir is less sure than the known error says.", "The gradient at Ni is less sure than the known error says. In our repeats of gradients over 0.3 × 10²¹ V/m² that passed our other checks, our DFT code's and VASP's sizes differed by over a quarter at 17 of 48 sites of Ni, against 4% of the sites of most other elements.", "At Ca, Ni and Sb, a coarser mesh of k-points may change the gradient by up to a quarter, or by 0.04 × 10²¹ V/m² where it is small.", "The remaining notes are on the crystal's structure and ground state.", "The magnetic order is undecided, since the lowest states are too close to rank with confidence."]}, "run_times": {"this_property": ["Our DFT code, r²SCAN single point with electric field gradients (24 atoms, 384 k-points, spin-polarised): 5.5 min on 16 vCPUs (Intel Xeon).", "Our DFT code, r²SCAN single point with electric field gradients on a coarser k-mesh as a check (24 atoms, 168 k-points, spin-polarised): 3.1 min on 16 vCPUs (Intel Xeon).", "Our DFT code, r²SCAN single point (24 atoms, 160 k-points, spin-polarised): 3.8 min on 16 vCPUs (Intel Xeon).", "Together these used 3.3 vCPU-hours."]}}